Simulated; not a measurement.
{"formula": "Ti3AuH3", "space_group": "Pm-3n", "property": "surface energy and work function", "of": {"face": "(1 0 0)", "termination": "half a plane of TiH, with Ti2AuH2 at 1.32 Å beneath it as cut"}, "method": {"name": "r²SCAN on a slab", "program": "dft", "known_error": "In our r²SCAN tests, work functions were 0.2 eV too low on average and up to 0.7 (37 faces of 16 crystals), and five elements' mean surface energies within 21% of measurement; compounds' are untested."}, "notes": ["The surface stress is rough: in our test on one face of a metal, it went from 0.8 to 1.9 N/m with the mesh and the thickness.", "The cut leaves half of one plane on each side, and a face that ends in a whole plane can have very different values.", "The cut breaks 32.4 Ti–Ti (2.63 to 3.23 Å), 21.6 Au–H (2.95 Å), 21.6 Ti–Au (2.95 Å) and 14.4 Ti–H (1.86 Å) bonds per nm², for the two new faces together.", "The slab is bare and stoichiometric. A learned potential (PET-OMat) chose its cut and starting positions, from which r²SCAN relaxed it. A reconstruction may have been missed, and no other thickness was tried.", "The values leave out spin–orbit coupling."], "structure": {"cell": {"a": 5.269}, "sites": [["Ti", "6c", 0.25, 0, 0.5], ["Au", "2a", 0, 0, 0], ["H", "6d", 0.25, 0.5, 0]], "relaxed_in": "r²SCAN", "starting_structure": "a calculated one from the Materials Project", "slab": {"atoms": 56, "thickness_A": 10.5, "surface_cell": {"a": 7.45, "b": 7.45, "gamma": 90.0}}}, "values": {"surface_energy_J_per_m2": 2.08, "work_function_eV": 3.78, "tensile_surface_stress_averaged_over_directions_N_per_m": 1.5, "outer_atoms_move_out_from_slab_middle_A": {"Ti": -0.16, "H": -0.08}}, "ground_state": {"method": "r²SCAN", "program": "dft", "energy_above_hull_meV_per_atom": 0, "magnetic_order": "none"}, "notes_on_the_results": {"notes": ["Another cut of this face gives 2.14 J/m², as the mean of its two sides."]}, "run_times": {"this_property": ["The learned potential PET-OMat, first guess at the structure, which DFT may not use (14 atoms): 13 s on 4 vCPUs (AMD EPYC).", "The learned potential PET-OMat, screening and relaxations of candidate slabs, 3 runs (at most 112 atoms): from 61 s (1 face) to 2.4 min (8 faces) on 16 vCPUs, summing to 4.5 min.", "r²SCAN relaxation in a fixed cell, 5 runs (cell with vacuum): from 26 s (28 atoms, 49 k-points, 5 steps) to 1.7 min (70 atoms, 20 k-points, 11 steps) on 16 vCPUs (AMD EPYC), summing to 4.2 min.", "r²SCAN single point, 6 runs: from 18 s (28 atoms, 832 k-points) to 76 s (56 atoms, 64 k-points, cell with vacuum) on 16 vCPUs (AMD EPYC), summing to 4.7 min.", "r²SCAN single point, 3 runs (14 atoms): from 25 s (1,573 k-points) to 2.1 min (1,488 k-points) on 4 vCPUs (AMD EPYC), summing to 3.7 min.", "Together these used 3.8 vCPU-hours.", "These runs were for 5 cuts of its faces together."]}}